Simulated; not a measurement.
{"formula": "Pt2AgGe4", "space_group": "C2/m", "property": "optical response and colour of a metal", "method": {"name": "r²SCAN", "program": "dft", "known_error": "In our tests on 21 metals, its reflectance near 633 nm missed the measured one by 4 percentage points in the median, but by 19 to 28 in copper, TiN and AuAl₂, and in an earlier test by 38 in VN."}, "notes": ["The spectrum is that of independent particles, without local fields or spin–orbit coupling. The free electrons' damping isn't calculated, but taken as 0.1 eV. The transitions between bands are smeared by 0.1 eV, and their lifetimes, which would smooth peaks and dips, are left out.", "A reflectance is a flat surface's at normal incidence, and the colour is that of its mirror reflection in daylight. They and ε are means over polarisations. The film is free-standing and has that mean ε, and the sunlight is AM1.5G. The sphere is far smaller than the wavelength, and a value for a range is a mean over photon energy. The dip is the lowest clear local minimum from 390 to 750 nm, and its place is only rough.", "The lowest plasmon is taken as the first energy at which ε₁ rises through zero with an ε₂ under 2, or under 5 if that zero is sharp. The strongest peak of energy loss can lie far higher. Over 8 eV ε₁ often grazes zero, so the plasmon can be many eV wide, and another zero could have counted. Its energy hasn't been tested against measurement."], "values": {"unscreened_plasma_energy_of_free_electrons_eV": 5.39, "least_unscreened_plasma_energy_over_polarisations_eV": 3.87, "polarisation_of_plasmon_and_onset": "in the direction in which the crystal conducts best", "lowest_plasmon_eV": 16.41, "interband_onset_eV": null, "reflectance_percent": {"450 nm": 51, "550 nm": 57, "633 nm": 64, "650 nm": 64}, "permittivity_at_633_nm": {"ε1": -9.5, "ε2": 17}, "dip_in_reflectance": {"wavelength_nm": 440, "reflectance_percent": 51}, "interband_ε2": {"0.5 eV": 66, "0.75 eV": 52, "1 eV": 44, "1.25 eV": 39, "1.5 eV": 25, "2 eV": 16, "3 eV": 15, "5 eV": 7.0}, "plasmonic_quality_−ε1/ε2_at_633_nm": 0.56, "colour_CIELAB": {"L*": 81, "a*": 4, "b*": 6, "C*": 7}, "sunlight_absorbed_by_an_opaque_piece_percent": 35, "daylight_through_a_10_nm_film_percent": 30, "width_of_hyperbolic_range_eV": 0.0, "absorption_of_a_small_sphere_in_water_um2_per_um3": {"400 to 700 nm": 16, "700 to 1350 nm": 4.0}, "mean_interband_ε2_from_800_to_2500_nm": 44}, "structure": {"cell": {"a": 7.134, "b": 4.108, "c": 9.208, "beta": 105.24}, "sites": [["Pt", "4i", 0.1014, 0, 0.3073], ["Ag", "2a", 0, 0, 0], ["Ge", "4i", 0.1993, 0, 0.5979], ["Ge", "4i", 0.3919, 0, 0.181]], "relaxed_in": "r²SCAN", "starting_structure": "a calculated one from the Alexandria database"}, "ground_state": {"method": "r²SCAN", "program": "dft", "energy_above_hull_meV_per_atom": 105, "magnetic_order": "none"}, "notes_on_the_results": {"notes": ["The free electrons' plasma energy is 5.39 eV (6.0 along a, 6.0 along b and 3.9 perpendicular to the ab plane). The plasmon is given for light polarised in the direction in which the crystal conducts best. That polarisation's ε₁ first rises through zero at 5.80 eV, but with an ε₂ of 5.9 that is too damped to count as a plasmon. The lowest zero that is sharp, or has little loss, is the plasmon at 16.41 eV.", "For light polarised in the direction in which the crystal conducts best, the ε₂ of the transitions between bands is already over 1 at 0.3 eV, the lowest energy that is looked at, so no onset is given. A clear window, in which it stays under 1 just above the plasmon, is looked for only where the plasmon lies under 5 eV.", "At 633 nm, by axis, ε is −15 + 17i along b, −15 + 17i along a and 0.90 + 16i perpendicular to the ab plane. Depending on the polarisation, the reflectance runs from 49 to 71%, a contrast of 22 points.", "The absorption of a small sphere of it in water has no strong, clear peak between 0.5 and 5 eV, but rises to 66 μm² per μm³ by 5 eV. The sphere's plasmon needs ε₁ near −3.5 and a small ε₂.", "From 1.81 eV to 3.36 eV, ε₁ is negative for one polarisation and positive for another, and that is the widest of several such stretches. But to count as hyperbolic it has to be larger in size than ε₂ in both, and no such range is 0.05 eV wide. Within that stretch it comes nearest at 2.93 eV, where ε is −5.8 + 13i along b and 7.2 + 16i perpendicular to the ab plane.", "The remaining notes are on the crystal's structure and ground state.", "The crystal's structure is within 0.1 Å of space group R-3m."]}, "run_times": {"this_property": ["r²SCAN single point with independent-particle optics (7 atoms, 484 k-points, 106 bands, k·p interpolation between the k-points): 3.3 min on 4 vCPUs (Intel Xeon)."]}}